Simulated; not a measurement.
{"guest": "F", "face": "C54-TiSi₂(111)", "about": "F on the face and between the atoms under it. That bears on whether it gathers at the face of a growing film of TiSi2, or is buried in it. The face was cut from the crystal with a = 4.81, b = 8.27, c = 8.54 Å, with Si outermost.", "coverage": "3 F atoms in the cell, or 4.4 on each nm². One goes under the face while the others stay on their sites.", "method": "Plane-wave PAW DFT in VASP 6.6.1, with its usual datasets at 450 eV. rev-vdW-DF2 made the structures, from the proposals of the learned potential PET-MAD. RPBE, BEEF-vdW and r²SCAN+rVV10 are single points on those, with all lengths scaled to each one's own lattice. The face is an ideal one, in a small cell with no other defect, and energies are electronic unless they say otherwise. The slab is Ti18Si36, 10.6 Å thick with its lowest 15 atoms held, in a cell of 0.68 nm² by 24.4 Å. Its k-mesh is 3×2 shifted for structures and 5×4 shifted for energies, which are extrapolated from a Gaussian smearing of 0.2 eV, and have a dipole correction. The slab's runs have no spin, and each state was tested for a magnet from one start in rev-vdW-DF2. As the clean slab relaxed, an atom moved by 1.07 Å from the ideal cut. Against rev-vdW-DF2's, lengths are +0.7% in RPBE, -0.1% in BEEF-vdW, -0.4% in r²SCAN+rVV10. A depth is measured from the surface that a ball of radius 4 Å traces as it rolls over the film's nuclei. An atom is on the face where that is negative, shallow down to 2.15 Å, and deep from there to 4.3 Å.", "search": "PET-MAD relaxed 64 layers on the lone atom's sites, and DFT 2 of them. The layer is the lowest whose atoms all stay apart and on the face. The atom that goes under is PET-MAD's most weakly bound, among those whose removal moves no other by over 0.9 Å, if there are any. PET-MAD relaxed 480 starts of that atom, on the face and under it, and found 64 minima that leave the other atoms on their sites. DFT relaxed the lowest few of each zone, and also started in up to three shallow holes where PET-MAD has no minimum. A zone's state is the lowest that ended there. Any structure in which whole planes of the film had slid was set aside, even if lower, since these values are for the unfaulted film. PET-MAD then tried 96 bands between near minima, and 48 pushes of the atom. A top is the highest saddle that DFT converged on the lowest route that was found between two states, and was followed down on both sides. A route may begin at any site on the face whose depth is less than −0.8 Å, since moves along the face are taken to be easier. A lower state or route may exist, and a hop this near the face needn't have the bulk's barrier. Last, as a test, each buried state with a film atom over 0.6 Å off its clean site was shaken at random, by about 0.08 Å an atom, and relaxed again. One such shake can miss an unstable state.", "known_errors": ["Our check against measurements, mostly quoted ones, had only lone atoms in pure metals, with no halogen and only two on a lattice site. It added the interstitials' zero-point energies. For the deepest H's energy against the enthalpy of solution in the bulk, in 14 cases (H), rev-vdW-DF2 was off by a mean 0.11 eV (24% of their mean size), and by 21% in the changes between them, which met our mark. The first figure is 42% in RPBE, 52% in BEEF-vdW and 23% in r²SCAN+rVV10. For the face's state against the deepest, beside the enthalpy of segregation, in 15 cases (C, S, Si and H), rev-vdW-DF2 was off by a mean 0.29 eV (23% of their mean size), and by 56% in the changes between them, which missed our mark. The first figure is 25% in RPBE, 25% in BEEF-vdW and 30% in r²SCAN+rVV10. Those on a lattice site were off by 0.70 eV (50%) and 0.75 eV (79%), against measurements that we had marked beforehand as weak.", "For the barriers against measured ones, most of which are of diffusion in the bulk and were set beside the inner hop's, in 15 cases (C, H, N and O), rev-vdW-DF2 was off by a mean 0.24 eV (18% of their mean size), and by 34% in the changes between them, which missed our mark. The first figure is 17% in RPBE, 19% in BEEF-vdW and 19% in r²SCAN+rVV10.", "In random samples, the differences between a case's states and tops moved by a mean 0.01 eV (1% of their mean size) and at most 0.10 eV, in 174 cases, with two more k-points each way in rev-vdW-DF2. Lone atoms' formation energies then moved by a mean 0.01 eV (1% of their mean size) and at most 0.14 eV, in 171 cases. The Bader charges' grid wasn't tested.", "Our DFT code, a second code with its own datasets, differed on the energies between states and tops by a mean 0.02 eV (1% of their mean size) and at most 0.14 eV, in 122 cases, and in r²SCAN+rVV10 by a mean 0.02 eV (1% of their mean size) and at most 0.15 eV, in 122 cases. It didn't repeat the formation energies.", "On lattice sites, a larger slab moved those differences in rev-vdW-DF2 by a mean 0.11 eV (13% of their mean size) and at most 0.53 eV, in 18 cases, and the formation energies by a mean 0.09 eV (5% of their mean size) and at most 0.59 eV, in 20 cases.", "Between the atoms, a larger slab moved those differences in rev-vdW-DF2 by a mean 0.08 eV (4% of their mean size) and at most 0.37 eV, in 9 cases, and the formation energies by a mean 0.05 eV (4% of their mean size) and at most 0.20 eV, in 9 cases.", "With three times the starts, on the same potential, 1 of 119 states and 1 of 15 tops were new or over 0.05 eV lower."], "states": {"on the face": {"mean_formation_energy_eV": {"from": "HF less ½ H2, in the gas", "rev-vdW-DF2": -1.1, "RPBE": -0.96, "BEEF-vdW": -1.11, "r²SCAN+rVV10": -1.18, "range": "0.22 eV, 20% of their mean size", "signs": "agree"}, "in_rev-vdW-DF2": {"depth_Å": -1.64, "height_over_the_clean_face's_outermost_atoms_Å": 1.82, "nearest_neighbours_Å": {"Si": [1.64]}, "nearest_other_guest_Å": 4.78, "bader_charge_e": -0.84, "largest_move_of_a_film_atom_Å": 0.31, "strain_energy_of_the_film_without_its_guests_on_the_structures_mesh_eV": 0.47, "wavenumbers_cm-1": "46 107 601", "it_and_its_neighbours_Å": "F 0.00 0.00 1.82; Si 0.26 0.20 0.22; F 3.75 -2.97 1.82; F -3.75 2.97 1.82"}}, "shallow": {"energy_over_that_on_the_face_eV": {"rev-vdW-DF2": 2.71, "RPBE": 3.18, "BEEF-vdW": 3.07, "r²SCAN+rVV10": 2.86, "range": "0.47 eV, 16% of their mean size", "signs": "agree"}, "in_rev-vdW-DF2": {"depth_Å": 1.39, "height_over_the_clean_face's_outermost_atoms_Å": -1.88, "nearest_neighbours_Å": {"Si": [1.88], "Ti": [2.0, 2.06]}, "nearest_other_guest_Å": 4.53, "bader_charge_e": -0.92, "largest_move_of_a_film_atom_Å": 0.84, "strain_energy_of_the_film_without_its_guests_on_the_structures_mesh_eV": 1.97, "wavenumbers_cm-1": "207 346 446", "it_and_its_neighbours_Å": "F 0.00 0.00 -1.88; Si -0.71 0.97 -3.33; Ti 1.33 -1.46 -1.56; Ti 0.36 1.76 -0.87; F -1.83 3.08 1.89; F 2.50 0.25 1.89"}}, "deep": {"energy_over_that_on_the_face_eV": {"rev-vdW-DF2": 2.8, "RPBE": 3.17, "BEEF-vdW": 3.12, "r²SCAN+rVV10": 2.9, "range": "0.37 eV, 12% of their mean size", "signs": "agree"}, "in_rev-vdW-DF2": {"depth_Å": 2.57, "height_over_the_clean_face's_outermost_atoms_Å": -3.31, "nearest_neighbours_Å": {"Si": [1.85], "Ti": [2.09, 2.22]}, "nearest_other_guest_Å": 5.65, "bader_charge_e": -0.94, "largest_move_of_a_film_atom_Å": 0.54, "strain_energy_of_the_film_without_its_guests_on_the_structures_mesh_eV": 1.98, "wavenumbers_cm-1": "224 277 381", "it_and_its_neighbours_Å": "F 0.00 0.00 -3.31; Si 0.72 0.81 -4.81; Ti 0.06 -0.27 -1.24; Ti -1.72 -0.21 -4.69; F 0.83 -4.76 1.92; F 1.31 1.42 1.99"}}}, "barriers": {"rates": "By transition-state theory for one atom, at kT/h over the highest in free energy of the top and the two states, with no tunnelling or count of equivalent paths. Only that atom vibrates, harmonically and as in rev-vdW-DF2, with modes under 50 cm⁻¹ raised to that. At a top it has the two modes across its own motion.", "°C": [200, 300, 400], "from the face to the shallow state": {"route": "PET-MAD's route has 3 saddles, of which DFT tried the highest 1. DFT tried the tops of 3 routes.", "inward": {"barrier_eV": {"rev-vdW-DF2": 2.73, "RPBE": 3.2, "BEEF-vdW": 3.08, "r²SCAN+rVV10": 2.91, "range": "0.47 eV, 16% of their mean size"}, "rev-vdW-DF2_zero_point_change_to_the_top_eV": 0.0, "rev-vdW-DF2_prefactor_at_300_°C_per_s": "6.9e+11", "log10_rate_constant_per_s": {"rev-vdW-DF2": [-17.2, -12.1, -8.6], "RPBE": [-22.2, -16.3, -12.1], "BEEF-vdW": [-21.0, -15.3, -11.2], "r²SCAN+rVV10": [-19.2, -13.8, -10.0], "range": [5.0, 4.2, 3.5]}}, "outward": {"no_single_barrier_or_rate": "On PET-MAD the route passes a minimum 2.7 eV under this state, at a depth of -1.4 Å, from which it has to climb 0.5 eV. If it is that deep, it would hold the atom, and the top's height wouldn't give the time that this way takes.", "top_over_this_state_eV": {"rev-vdW-DF2": 0.02, "RPBE": 0.01, "BEEF-vdW": 0.01, "r²SCAN+rVV10": 0.05, "range": "0.04 eV, of values near zero"}}, "top_in_rev-vdW-DF2": {"depth_Å": 1.18, "height_over_the_clean_face's_outermost_atoms_Å": -1.71, "nearest_neighbours_Å": {"Ti": [1.98, 2.04], "Si": [1.99, 2.42]}, "nearest_other_guest_Å": 4.49, "bader_charge_e": -0.9, "largest_move_of_a_film_atom_Å": 0.9, "strain_energy_of_the_film_without_its_guests_on_the_structures_mesh_eV": 2.05, "wavenumbers_cm-1": "317 455", "it_and_its_neighbours_Å": "F 0.00 0.00 -1.71; Ti 1.34 -1.46 -1.61; Si -0.67 0.98 -3.31; Ti 0.36 1.81 -0.85; Si -1.60 0.13 0.11; F -1.87 3.11 1.88; F 2.61 0.35 1.92"}, "minima_on_its_two_sides_in_rev-vdW-DF2": {"outer": {"is": "with a further guest on another site", "depth_Å": -1.43, "eV_against_the_top_on_the_structures_mesh": -2.62}, "inner": {"is": "shallow", "depth_Å": 1.4, "eV_against_the_top_on_the_structures_mesh": -0.01}}}, "from the shallow state to the deep state": {"route": "PET-MAD's route has 2 saddles, of which DFT tried the highest 2. DFT tried the tops of 3 routes.", "inward": {"barrier_eV": {"rev-vdW-DF2": 0.38, "RPBE": 0.31, "BEEF-vdW": 0.36, "r²SCAN+rVV10": 0.42, "range": "0.11 eV, 30% of their mean size"}, "rev-vdW-DF2_zero_point_change_to_the_top_eV": -0.02, "rev-vdW-DF2_prefactor_at_300_°C_per_s": "6.5e+12", "log10_rate_constant_per_s": {"rev-vdW-DF2": [8.9, 9.6, 10.1], "RPBE": [9.7, 10.3, 10.7], "BEEF-vdW": [9.2, 9.9, 10.4], "r²SCAN+rVV10": [8.6, 9.3, 9.9], "range": [1.1, 1.0, 0.8]}}, "outward": {"barrier_eV": {"rev-vdW-DF2": 0.29, "RPBE": 0.32, "BEEF-vdW": 0.31, "r²SCAN+rVV10": 0.38, "range": "0.09 eV, 28% of their mean size"}, "rev-vdW-DF2_zero_point_change_to_the_top_eV": -0.02, "rev-vdW-DF2_prefactor_at_300_°C_per_s": "5.5e+12", "log10_rate_constant_per_s": {"rev-vdW-DF2": [9.8, 10.3, 10.7], "RPBE": [9.4, 10.0, 10.5], "BEEF-vdW": [9.6, 10.1, 10.5], "r²SCAN+rVV10": [8.8, 9.5, 10.0], "range": [1.0, 0.8, 0.7]}}, "top_in_rev-vdW-DF2": {"depth_Å": 2.24, "height_over_the_clean_face's_outermost_atoms_Å": -2.88, "nearest_neighbours_Å": {"Si": [1.99, 2.34], "Ti": [2.04, 2.21]}, "nearest_other_guest_Å": 5.3, "bader_charge_e": -0.91, "largest_move_of_a_film_atom_Å": 0.62, "strain_energy_of_the_film_without_its_guests_on_the_structures_mesh_eV": 1.92, "wavenumbers_cm-1": "269 355", "it_and_its_neighbours_Å": "F 0.00 0.00 -2.88; Si -1.15 1.57 -3.26; Ti 0.69 -0.88 -1.17; Ti -1.05 -0.79 -4.66; Si 1.40 0.21 -4.74; F -2.17 3.56 1.91; F 1.93 0.90 1.98"}, "minima_on_its_two_sides_in_rev-vdW-DF2": {"outer": {"is": "shallow", "depth_Å": 1.41, "eV_against_the_top_on_the_structures_mesh": -0.39}, "inner": {"is": "deep", "depth_Å": 2.56, "eV_against_the_top_on_the_structures_mesh": -0.27}}}}, "doubts": ["Some of these results are doubtful; see the notes after them."], "notes_on_the_results": {"doubts": ["The state on the face isn't the lowest that was found. A structure with a further guest on another site lies 0.44 eV lower, in rev-vdW-DF2 on the structures' mesh, and such structures weren't sought for themselves.", "The top before the shallow state may be too high, as another route couldn't be settled in DFT. Its proposed saddle didn't converge.", "The top before the deep state may be too high, as another route couldn't be settled in DFT. Its proposed saddle didn't converge."]}, "run_times": ["a search with the learned potential PET-MAD, 9 runs (54 to 57 atoms): 18 to 5,332 s each on 16 vCPUs (AMD EPYC, Intel Xeon).", "rev-vdW-DF2 single point on a slab in our DFT code, 6 runs (54 to 57 atoms): 26 to 194 s each on 16 vCPUs (AMD EPYC, Intel Xeon).", "r²SCAN+rVV10 single point on a slab in our DFT code, 6 runs (54 to 57 atoms): 77 to 235 s each on 16 vCPUs (AMD EPYC, Intel Xeon)."]}